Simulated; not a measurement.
{"formula": "C14H8AuFeN7", "space_group": "C2/m", "property": "relaxed structure and formation energy", "method": {"name": "r²SCAN+rVV10", "program": "dft", "known_error": "On molecular and organic crystals with hydrogen in our tests, none with a Hubbard U, it put 14 formation energies 0.1 eV per atom below their measured enthalpies, and made volumes 5% too small, on average. Its competing phases and elements may have used any of our builds. Put on one zero, their energies agreed within 0.13 meV per atom in nine of ten, but about one magnetic run in fifty ended in another state."}, "notes": ["The values with spin–orbit coupling rest on a further run, with no atom moved. All the others leave it out.", "The hull is built from a list of measured and predicted phases of these elements, in the same method. Most of those were relaxed by a learned potential and then loosely by DFT, which in a few left the potential's cell as it was.", "In our tests the cohesive energies of 22 transition metals missed by 0.4 eV per atom on average, and a compound carries its elements' errors in proportion.", "The formation energy leaves out zero-point energy, which matters with so much hydrogen.", "An organic compound can lie far above the hull and still keep, since its bonds change only over high barriers.", "The groups are judged by their atoms' distances, and leave out bonds to metals.", "A label such as C1 counts that element's sites, in the structure's order.", "Our list of phases has no other structure of this formula, so none was compared.", "The gap in r²SCAN+rVV10 is typically 20 to 30% too narrow, by our tests."], "structure": {"cell": {"a": 11.238, "b": 15.065, "c": 9.977, "beta": 124.3}, "sites": [["Fe", "4i", 0.2115, 0, 0.141], ["Au", "4i", 0.1813, 0, 0.6216], ["C", "4i", 0.188, 0, 0.4293], ["C", "4i", 0.1972, 0, 0.828], ["C", "8j", 0.0158, 0.3818, 0.6832], ["C", "8j", 0.0203, 0.223, 0.6859], ["C", "8j", 0.0576, 0.3017, 0.3631], ["C", "8j", 0.1116, 0.1762, 0.0759], ["C", "8j", 0.1692, 0.228, 0.7801], ["C", "8j", 0.235, 0.3108, 0.8228], ["N", "4g", 0, 0.2327, 0], ["N", "4i", 0.2046, 0, 0.3244], ["N", "4i", 0.2127, 0, 0.9533], ["N", "8j", 0.0711, 0.0905, 0.0484], ["N", "8j", 0.1592, 0.3885, 0.7745], ["H", "8j", 0.0331, 0.1589, 0.3471], ["H", "8j", 0.0445, 0.4429, 0.3551], ["H", "8j", 0.1742, 0.303, 0.4356], ["H", "8j", 0.2368, 0.1694, 0.8244]], "relaxed_in": "r²SCAN+rVV10", "before_relaxation": {"source": "a measured one from the Crystallography Open Database", "space_group": "C2/m", "cell": {"a": 11.562, "b": 15.311, "c": 10.147, "beta": 124.67}, "sites": [["Fe", "4i", 0.2099, 0, 0.1395], ["Au", "4i", 0.1888, 0, 0.6258], ["C", "4i", 0.1934, 0, 0.4337], ["C", "4i", 0.2003, 0, 0.8272], ["C", "8j", 0.0234, 0.3802, 0.6892], ["C", "8j", 0.028, 0.2249, 0.6918], ["C", "8j", 0.0473, 0.3011, 0.3534], ["C", "8j", 0.109, 0.1751, 0.0716], ["C", "8j", 0.174, 0.2293, 0.7848], ["C", "8j", 0.2381, 0.3117, 0.8253], ["N", "4g", 0, 0.2309, 0], ["N", "4i", 0.206, 0, 0.3276], ["N", "4i", 0.212, 0, 0.9483], ["N", "8j", 0.0707, 0.0903, 0.0481], ["N", "8j", 0.1645, 0.3881, 0.7792], ["H", "8j", 0.0177, 0.1712, 0.3392], ["H", "8j", 0.03, 0.4311, 0.3466], ["H", "8j", 0.145, 0.2998, 0.4121], ["H", "8j", 0.228, 0.1787, 0.8194]]}}, "values": {"formation_energy_eV_per_atom": 0.059, "energy_above_hull_meV_per_atom": 211, "cohesive_energy_eV_per_atom": 5.39, "band_gap_eV": 1.73, "gap_is_direct": false, "least_direct_gap_eV": 1.77, "density_g_per_cm3": 2.51, "volume_Å3_per_atom": 11.25, "magnetic_order": "none", "list_of_orders": [{"order": "spins opposed in all of the Fe–Fe pairs at 3.93 Å, none at 6.40 Å and none at 8.25 Å (3.3 μB on Fe)", "energy_meV_per_magnetic_atom": -33}, {"order": "spins opposed in all of the Fe–Fe pairs at 3.93 Å, all at 6.40 Å and none at 8.25 Å (3.3 μB on Fe)", "energy_meV_per_magnetic_atom": -31}, {"order": "spins opposed in all of the Fe–Fe pairs at 3.93 Å, all at 6.40 Å and all at 8.25 Å (3.3 μB on Fe)", "energy_meV_per_magnetic_atom": -30}, {"order": "spins opposed in all of the Fe–Fe pairs at 3.93 Å, none at 6.40 Å and half at 8.25 Å (3.3 μB on Fe)", "energy_meV_per_magnetic_atom": -30}, {"order": "parallel spins (3.3 μB on Fe)", "energy_meV_per_magnetic_atom": 0}], "formation_energy_with_spin_orbit_eV_per_atom": 0.06, "band_gap_with_spin_orbit_eV": 1.7, "least_direct_gap_with_spin_orbit_eV": 1.76, "covalent_groups_of_non_metals_per_formula_unit": {"CN": 2, "C12H8N5": 1}, "dimensions_of_bonding": 1, "is_polar": false, "nearest_neighbours_Å": {"C–H": 1.08, "C–N": 1.16, "N–N": 1.32, "Fe–N": 1.87, "Au–C": 1.96}, "neighbours": {"Fe": "6 N at 1.87 to 2.06 Å [FeN₆ octahedron, uneven bonds, angles 79 to 109°]", "Au": "2 C at 1.96 Å (174° apart)", "C1 and C2": "1 N at 1.16 Å and 1 Au at 1.96 Å (N–C–Au 174 to 177°)", "C3": "1 H at 1.08 Å, 1 N at 1.34 Å and 1 C at 1.39 Å (N–C–C 124°)", "C4, C5 and C7": "1 H at 1.08 to 1.09 Å and 2 C at 1.38 to 1.39 Å (C–C–C 118 to 119°)", "C6": "2 N at 1.34 and 1.35 Å and 1 C at 1.44 Å", "C8": "1 N at 1.37 Å and 2 C at 1.39 and 1.44 Å", "N1": "2 C at 1.34 Å (101° apart)", "N2 and N3": "1 C at 1.16 Å and 1 Fe at 1.87 to 1.88 Å (C–N–Fe 173 to 174°)", "N4": "1 N at 1.32 Å, 1 C at 1.35 Å (N–N–C 106°) and 1 Fe at 1.89 Å", "N5": "2 C at 1.34 and 1.37 Å (117° apart) and 1 Fe at 2.06 Å", "H1, H2, H3 and H4": "1 C at 1.08 to 1.09 Å"}, "shortest_distances_of_other_pairs_Å": {"Au–Au": 3.37, "Fe–Fe": 3.93}, "lowest_mixture_of_other_formulas": [{"formula": "C3H6N6", "space_group": "P2_1/c", "share_of_atoms": 0.403, "formation_energy_eV_per_atom": -0.23}, {"formula": "C", "share_of_atoms": 0.371}, {"formula": "NH3", "space_group": "P2_13", "share_of_atoms": 0.129, "formation_energy_eV_per_atom": -0.365, "structure_is_from": "the Materials Project"}, {"formula": "FeN", "space_group": "F-43m", "share_of_atoms": 0.065, "formation_energy_eV_per_atom": -0.187, "structure_is_from": "the Materials Project"}, {"formula": "Au", "share_of_atoms": 0.032}], "energy_above_that_mixture_meV_per_atom": 211}, "measured": ["Measured at 298 K: a = 11.562 Å, b = 15.311 Å, c = 10.147 Å and β = 124.67° (Yan et al., Inorganic Chemistry Frontiers, 2017; COD 4349703). The relaxed volume is 5.5% smaller. In the measured cell, the relaxed fractional coordinates put every atom but H within 0.11 Å of its measured place, and every H within 0.29 Å. A measured place of H is often rough, above all where it was found with X-rays, which hardly see H and put it too near the atom that it is bonded to."], "notes_on_the_results": {"notes": ["DFT reaches this structure both by itself and after a learned potential has taken the relaxation's first steps. No distortion of lower symmetry was looked for, except any that an order of spins or orbitals brings, so the crystal may be unstable against one.", "Its volume ends 6% smaller than in the measured structure from which it began. The calculation leaves out thermal and zero-point expansion.", "The strongest bonds, judged by their lengths, form chains, and the shortest contact between those is H–H at 2.15 Å. Between atoms other than H it is C–N at 3.27 Å.", "The formation energy is relative to ferromagnetic bcc Fe, fcc Au, graphite, N₂ molecules and H₂ molecules.", "This is the lowest state found from 20 collinear starts. The list's distances and energies, per Fe, are from rougher runs with fewer k-points, on one structure close to the final one. With the two compared states relaxed and with the full k-points, this state lies 764 meV per Fe below parallel spins. Of the final runs with clear moments, the lowest is antiferromagnetic, with moments of up to 3.5 μB, and lies 754 meV per Fe above the ground state. The list leaves out further states, from −4.9 up.", "The band gap is indirect, from Γ to the zone-boundary point k = (0, 1, 0). The least direct gap lies at a point near k = (0, 0.39, 0). Here k is in the reciprocal axes of the conventional cell."]}, "run_times": {"relaxation_and_ground_state": ["The learned potential PET-OMat, first guess at the structure, which DFT may not use (62 atoms): 43 s on 4 vCPUs (AMD EPYC).", "r²SCAN+rVV10 single point, 33 runs: from 10 s (62 atoms, 18 k-points) to 98 s (124 atoms, 32 k-points, spin-polarised, light settings) on 16 vCPUs (AMD EPYC), summing to 19 min.", "r²SCAN+rVV10 relaxation, 18 runs: from 17 s (62 atoms, 3×3×3 k-mesh, 3 steps) to 9.1 min (124 atoms, 18 k-points, spin-polarised, 19 steps) on 16 vCPUs, summing to 29 min.", "r²SCAN+rVV10 single point with band energies, 3 runs (62 atoms, 16 k-points): from 16 s (bands at 22 k-points) to 30 s (bands at 55 k-points) on 16 vCPUs (AMD EPYC), summing to 62 s.", "r²SCAN+rVV10+SOC single point with band energies (62 atoms, 18 k-points, bands at 13 k-points): 39 s on 16 vCPUs (AMD EPYC).", "Together these used 13 vCPU-hours."]}}